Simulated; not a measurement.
{"formula": "BaPt5Ge2", "space_group": "Immm", "property": "electric field gradients and quadrupole couplings", "method": {"name": "r²SCAN", "program": "dft", "known_error": "These runs use's own PAW data, which differ from the ground state's."}, "notes": ["The gradients are for atoms at rest. Vzz is the tensor's principal value of largest size. A coupling is the size of eQVzz/h, for the isotope's tabulated quadrupole moment Q (Stone, IAEA, INDC(NDS)-0833, 2021). A site's number counts its element's sites in the structure's order.", "Spin–orbit coupling is left out, which can move the gradients at and beside Pt. In our tests it moved some heavy elements' by next to nothing, and Bi's in Bi₂Se₃ by over half."], "caution": "Some of these results are doubtful; see the notes after them.", "structure": {"cell": {"a": 4.049, "b": 7.23, "c": 10.042}, "sites": [["Ba", "2a", 0, 0, 0], ["Pt", "2d", 0.5, 0, 0.5], ["Pt", "8l", 0, 0.1921, 0.3487], ["Ge", "4j", 0.5, 0, 0.2558]], "relaxed_in": "r²SCAN", "starting_structure": "a calculated one from the Open Quantum Materials Database"}, "values": {"sites": {"Ba": {"Vzz_1e21_V_per_m2": 3.33, "asymmetry": 0.63, "isotope": "137Ba", "quadrupole_coupling_size_MHz": 19.0, "highest_NQR_line_MHz": 10.1}, "Pt1": {"Vzz_1e21_V_per_m2": 5.37, "asymmetry": 0.55, "Vzz_axis": "along b"}, "Pt2": {"Vzz_1e21_V_per_m2": -8.06, "asymmetry": 0.2, "Vzz_axis": "towards a neighbouring Ge"}, "Ge": {"Vzz_1e21_V_per_m2": 9.5, "asymmetry": 0.07, "isotope": "73Ge", "quadrupole_coupling_size_MHz": 45.0, "highest_NQR_line_MHz": 7.5}}}, "ground_state": {"method": "r²SCAN", "program": "dft", "energy_above_hull_meV_per_atom": 29, "magnetic_order": "none"}, "notes_on_the_results": {"notes": ["By Löwdin's projections in the DFT code, Pt1's d orbitals hold 8.99 electrons, and dxy + dx²−y² − (dxz + dyz)/2 − dz² is −0.17, with z along the axis of Vzz; Pt2's d orbitals hold 9.03 electrons, and dxy + dx²−y² − (dxz + dyz)/2 − dz² is +0.14, with z along the axis of Vzz. These counts move charge from anions to cations, so they compare only between sites with like neighbours, and to about 0.03 electron. A positive imbalance makes Vzz more positive, but uneven p orbitals, which aren't counted, often outweigh it.", "The gradient at Pt1 and Pt2 is what is left of large parts that cancel.", "At Ba and Ge, a coarser mesh of k-points may change the gradient by up to a quarter, or by 0.04 × 10²¹ V/m² where it is small.", "We haven't compared a gradient at Pt1 and Pt2 with measurement, so the known error doesn't cover it."]}, "run_times": {"this_property": ["r²SCAN single point with electric field gradients (8 atoms, 2,560 k-points): 57 s on 4 vCPUs (Intel Xeon).", "r²SCAN single point with electric field gradients on a coarser k-mesh as a check (8 atoms, 1,536 k-points): 82 s on 4 vCPUs (Intel Xeon).", "r²SCAN single point (8 atoms, 576 k-points): 29 s on 4 vCPUs (AMD EPYC).", "Together these used 11 vCPU-minutes."]}}